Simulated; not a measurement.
{"formula": "Ba5Se4S", "space_group": "Immm", "property": "point defect", "of": {"defect": "interstitial H"}, "method": {"name": "r²SCAN+rVV10 supercell at one k-point, searched from several starting structures in PBEsol, corrected for its size, and set against HSE06's band edges", "program": "VASP 6.6.1, with our DFT code for the band edges and the permittivity, and pydefect 0.10.1 for the correction", "known_error": "Hydrogen's levels were 0.07 eV from measured ones on average in eight semiconductors; formation energies were 0.5 eV off for Schottky and Frenkel pairs, nearly all in halides, and a like calculation of neutral oxygen vacancies was 0.8 eV off."}, "notes": ["Charges from +1 to −1 were calculated, in a supercell of 50 atoms whose images lie 11.4 Å apart. There, at one mean-value k-point, away from Γ, VASP relaxed eleven defect structures with PBEsol, and then, with r²SCAN+rVV10, the best at each charge that the defect held. A relaxation stops, often at its first step in the second functional, once it is predicted to gain under 4 meV more in the first or 8 meV in the second, and that gain is counted. One that runs out of steps may have up to 50 meV left. The size correction (after Kumagai and Oba) uses a static permittivity of 12.1 to 12.5 by axis.", "Only its likeliest places were calculated, so a lower one may have been missed. Only the nearest neighbours are listed, so longer bonds may be left out. HSE06 often makes so wide a gap too narrow, by a few tenths of an eV or, in the widest, by over 2 eV, so levels may lie further from one edge or both than is given, and one just inside the true gap may be missed. The edges' error also passes into the formation energies of charged states, and of those with a shallow or localised carrier.", "The remaining notes are on the crystal's structure and ground state.", "The gap in r²SCAN+rVV10 is typically 20 to 30% too narrow, by our tests."], "structure": {"cell": {"a": 4.64, "b": 6.57, "c": 23.216}, "sites": [["Ba", "2a", 0, 0, 0], ["Ba", "4i", 0, 0, 0.2007], ["Ba", "4i", 0, 0, 0.4036], ["Se", "4j", 0.5, 0, 0.0996], ["Se", "4j", 0.5, 0, 0.3016], ["S", "2d", 0.5, 0, 0.5]], "relaxed_in": "r²SCAN+rVV10", "starting_structure": "a calculated one from the Alexandria database"}, "values": {"host_band_gap_eV": 2.84, "stable_charges": [1, -1], "transition_levels": [{"charges": "+1/-1", "above_valence_band_eV": 1.79, "below_conduction_band_eV": 1.05}], "formation_energy_with_fermi_level_at_valence_band_top_eV": {"+1": -0.08, "-1": 3.49}, "formation_energy_with_fermi_level_in_mid_gap_eV": 1.34, "growth_for_these_energies": {"favours_the_defect": "most", "chemical_potentials_from_elements_at_0_K_eV": {"H": -0.71}, "in_equilibrium_with": ["H₂ gas at 1000 K and 1 bar"]}}, "ground_state": {"method": "r²SCAN+rVV10", "program": "our DFT code", "energy_above_hull_meV_per_atom": 4, "magnetic_order": "none"}, "notes_on_the_results": {"notes": ["Aligned by the mean electrostatic potential, HSE06's valence-band top lies 0.33 eV below r²SCAN+rVV10's, and its conduction-band bottom 0.27 eV above r²SCAN+rVV10's, whose gap is 2.24 eV with the supercell's settings. Unless it is said below, a deep level stays put while those edges move, so its depth changes by that edge's shift.", "The level (+1/−1) takes more than one electron at once (negative U), and there the charge 0 lies 0.47 eV higher with its electron self-trapped (and its self-interaction taken out).", "At a charge of +1, it has 1 S at 1.36 Å. At a charge of −1, it has 4 Ba at 2.59 to 2.62 Å, 2 Se at 3.05 Å and 2 S at 3.06 Å.", "The following capture's numbers are only for information, and aren't settled, since one of its two states is never stable. At a charge of 0 the defect can capture a hole from the valence-band top, which frees 2.26 eV. The atoms then move, by 4.5 amu^½ Å in mass-weighted distance, and give 1.29 eV to phonons, so the emission peaks at 0.97 eV. Of that relaxation, 0.19 eV is the correction for the cell's size, mostly for the ions' polarisation beyond it. The motion and its forces are only those within the cell. By the forces that set off that motion, the phonons' mean energy is 129 meV, and so the Huang–Rhys factor is 10. That makes the band 0.96 eV wide at half its height in the cold, and 0.97 eV at 300 K. The two states' parabolas cross 0.18 eV up, which is the classical barrier to capture without light. Any error in HSE06's gap passes into these energies. This capture is at the level (+1/0), 2.26 eV above the valence-band top and 0.58 eV below the conduction-band bottom. That isn't among the levels above, since the state at a charge of 0 misses being stable by 0.47 eV where it comes nearest. In that state the electron traps itself. 38% of its orbital is on one S, with 23% on one H nearby. The S's bond to H, of 1.36 Å, lengthens by 0.33 Å, and its 6 bonds to Ba, of 3.36 to 3.46 Å, shorten by between 0.06 and 0.17 Å.", "With the Fermi level at the valence-band top, the formation energy is 2.18 eV at a charge of 0. By these runs that charge is never stable.", "H₂ is taken as no richer than at 1000 K and 1 bar, and all else is at 0 K. Steam and hydrogen's other gaseous compounds are counted only as solids at 0 K, so in a crystal that hydrogen reduces easily the true formation energy is higher. With the Fermi level less than 0.08 eV above the valence-band top its energy is below zero, so it would form until it had pushed the Fermi level back."]}, "run_times": {"this_property": ["Our DFT code, r²SCAN single point, 2 runs (10 atoms): 9 s (25 k-points) and 16 s (120 k-points) on 4 vCPUs (AMD EPYC).", "Our DFT code, r²SCAN single point with band energies, 2 runs (10 atoms, 25 k-points): 10 s (bands at 13 k-points) and 20 s (bands at 59 k-points) on 4 vCPUs (AMD EPYC).", "Our DFT code, HSE06 single point with band energies (10 atoms, 25 k-points, bands at 4 k-points): 1.9 min on 16 vCPUs (Intel Xeon).", "Our DFT code, r²SCAN single point with band energies (10 atoms, 64 k-points, bands at 4 k-points): 31 s on 4 vCPUs (Intel Xeon).", "Our DFT code, r²SCAN DFPT Γ-point phonons, permittivity and Born charges with their ground state (10 atoms, 40 k-points, further k-points of its own for the field's response): 61 s on 16 vCPUs (Intel Xeon).", "pydefect, finite-size charge corrections, 16 runs: 2 to 3 s each on 4 vCPUs, summing to 41 s.", "Its runs, timed or not, include those on the perfect crystal, and any on an element, but not those behind its hull of competing phases."]}}